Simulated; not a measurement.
{"formula": "NdVO4", "space_group": "I4_1/amd", "property": "lattice thermal conductivity", "of": {"temperature_K": 300}, "method": {"name": "the phonons' Boltzmann equation with three-phonon, four-phonon and isotope scattering, and wave-like tunnelling between branches, on forces from r²SCAN", "program": "Our DFT code, phono3py 4.13 and FourPhonon 1.3, with our own scripts for the force constants", "known_error": "In our test of r²SCAN near 300 K on 44 crystals that are bonded in three dimensions, it lay typically 13% above single crystals' measured values and 50% above polycrystals', and one in ten was off by a factor of 2."}, "notes": ["The conductivity is a mean over directions, for the perfect lattice as it is at 0 K, whether or not that survives to this temperature.", "The force constants were fitted to the forces in 76 randomly displaced supercells, with Born charges found by perturbation theory in our DFT code with r²SCAN.", "The strongest bonds set the cubic forces' share, which says little of a loosely held atom.", "The carriers' medians are weighted by the heat that each mode carries, and that of the free path needn't be the product of the other two. These medians follow whichever modes still carry the heat, so more scattering can raise them.", "Branches are counted from the lowest at each wavevector.", "The phonons' mesh has 686 wavevectors, and a listed mode's share of the heat is that of all its equivalent wavevectors together. The modes nearest Γ also stand for the longer waves that the mesh misses, so their shares, and those of the lowest frequencies, depend on the mesh.", "Tunnelling between branches is in the conductivity, and is left out of the shares of the heat and of the medians.", "The 4f levels of Nd, which scatter phonons and hold heat in a real crystal, are left out.", "Wavevectors q are in the reciprocal axes of the conventional cell.", "Our tests of these vibrations against measurement had no crystal with a partly filled 4f shell in the core.", "The remaining notes are on the crystal's structure and ground state.", "Nd is calculated as trivalent, with its 4f electrons held in the core, so their moment and levels are left out. Its PAW file is pslibrary's, regenerated with an added f projector that was set by agreement with VASP.", "The gap in r²SCAN is usually too narrow, but the 4f levels that are left out, above all Pr's and Tb's, can really lie inside a wide gap, and make the real one narrower still."], "caution": "Some of these results are doubtful; see the notes after them.", "structure": {"origin_choice": 2, "cell": {"a": 7.362, "c": 6.437}, "sites": [["Nd", "4a", 0, 0.75, 0.125], ["V", "4b", 0, 0.25, 0.375], ["O", "16h", 0, 0.0707, 0.2062]], "relaxed_in": "r²SCAN", "starting_structure": "a measured one from the Crystallography Open Database"}, "values": {"conductivity_W_per_m_K": 9.2, "conductivity_by_axis_W_per_m_K": {"a": 8.3, "b": 8.3, "c": 11}, "isotopically_pure_conductivity_W_per_m_K": 9.3, "conductivity_in_100_nm_grains_W_per_m_K": 6.0, "conductivity_by_axis_within_one_100_nm_grain_W_per_m_K": {"a": 5.5, "b": 5.5, "c": 7.1}, "frequency_below_which_heat_is_carried_in_100_nm_grains_cm-1": {"50%": 73, "90%": 186}, "percent_of_heat_by_the_lowest_three_branches_in_100_nm_grains": 72, "lattice_thermal_diffusivity_mm2_per_s": 4.3, "isochoric_heat_capacity_MJ_per_m3_K": 2.13, "heat_carriers": {"median_free_path_nm": 46, "median_speed_km_per_s": 3.5, "median_lifetime_ps": 12, "percent_of_heat_capacity_that_carries_half_the_heat": 1.5}, "frequency_below_which_heat_is_carried_cm-1": {"50%": 62, "90%": 162}, "percent_of_heat_by_frequency_cm-1": {"0 to 50": 32, "50 to 100": 46, "100 to 150": 10, "150 to 200": 5, "200 to 250": 0, "250 to 300": 1, "300 to 350": 2, "over 350": 3}, "percent_of_heat_by_branch": {"1": 36, "2": 28, "3": 16, "4": 2, "5": 2, "6": 2, "7 to 36": 14}, "modes_that_carry_the_most_heat": [{"branch": 3, "at": "q = (1/7, 0, 1/7)", "equivalent_wavevectors": 8, "frequency_cm-1": 66, "speed_km_per_s": 6.8, "lifetime_ps": 15, "percent_of_heat": 3.5}, {"branch": 2, "at": "q = (1/7, 0, 0)", "equivalent_wavevectors": 4, "frequency_cm-1": 18, "speed_km_per_s": 2.8, "lifetime_ps": 140, "percent_of_heat": 3.1}, {"branch": 1, "at": "q = (1/7, 0, 1/7)", "equivalent_wavevectors": 8, "frequency_cm-1": 23, "speed_km_per_s": 2.7, "lifetime_ps": 78, "percent_of_heat": 2.8}, {"branch": 3, "at": "q = (1/7, 1/7, 1/7)", "equivalent_wavevectors": 8, "frequency_cm-1": 71, "speed_km_per_s": 6.4, "lifetime_ps": 15, "percent_of_heat": 2.6}, {"branch": 3, "at": "q = (1/7, 0, 0)", "equivalent_wavevectors": 4, "frequency_cm-1": 43, "speed_km_per_s": 6.5, "lifetime_ps": 23, "percent_of_heat": 2.5}, {"branch": 2, "at": "q = (1/7, 0, 1/7)", "equivalent_wavevectors": 8, "frequency_cm-1": 41, "speed_km_per_s": 4.3, "lifetime_ps": 25, "percent_of_heat": 2.2}, {"branch": 1, "at": "q = (2/7, 1/7, 1/7)", "equivalent_wavevectors": 16, "frequency_cm-1": 46, "speed_km_per_s": 4.2, "lifetime_ps": 17, "percent_of_heat": 2.2}, {"branch": 2, "at": "q = (2/7, 1/7, 0)", "equivalent_wavevectors": 8, "frequency_cm-1": 45, "speed_km_per_s": 5.6, "lifetime_ps": 18, "percent_of_heat": 2.0}], "heat_capacity_weighted_anharmonic_linewidth_percent_of_frequency": 1.9, "cubic_forces_at_classical_thermal_displacements_percent_of_harmonic": 14, "four_phonon_percent_of_heat_carrying_phonons_scattering": 7, "tunnelling_percent_of_conductivity": 3}, "ground_state": {"method": "r²SCAN", "program": "our DFT code", "energy_above_hull_meV_per_atom": 0, "magnetic_order_without_4f_moments": "none"}, "notes_on_the_results": {"notes": ["The conductivity would be 9% higher without four-phonon scattering, and 1% higher in the relaxation-time approximation.", "Our own correction for the longest sound waves, which phono3py's mesh samples poorly, gives 11% of the conductivity.", "The grains' walls are taken to scatter every phonon. The conductivity in grains includes 0.29 W/(m K) of tunnelling, which was calculated again with the walls' scattering added to the modes' widths. The values by axis within one grain include tunnelling.", "Tunnelling isn't calculated again for the mean values without four-phonon scattering and with one isotope of each element, but is held at 0.29 W/(m K).", "By the fitted force constants, the lowest optical mode at Γ is 84 cm⁻¹, moving the atoms mostly perpendicular to c, with 100% of its kinetic energy on O; and the lowest mode of the waves that double the cell, at the zone-boundary point q = (0, 0, 1), is 38 cm⁻¹, moving the atoms mostly perpendicular to c, with 61% of its kinetic energy on Nd, 21% on O and 18% on V. Under 40 cm⁻¹ the fit can be off by tens of cm⁻¹, and can hide a weak instability. A mode can be low because its atoms are heavy, so these shares needn't show which atom is held most loosely.", "A separate calculation of its harmonic spectrum, by frozen waves, found no imaginary mode at its own wavevectors.", "The remaining notes are on the crystal's structure and ground state.", "An estimate puts this formula's other structure higher. It rests on a stored DFT result in our DFT code's r²SCAN+rVV10, shifted by a fit to the scale of our DFT code's r²SCAN. Only the shift depends on a structure that a learned potential relaxed."]}, "run_times": {"this_property": ["Drawing of randomly displaced supercells: 1 s on 4 vCPUs (Intel Xeon).", "Our DFT code, r²SCAN single point, 69 runs: from 8 s (36 atoms, 4 k-points) to 49 s (60 atoms, 4 k-points) on 4 vCPUs, summing to 21 min.", "Our DFT code, r²SCAN single point, 11 runs (60 atoms): from 8 s (2×2×2 k-mesh) to 17 s (9 k-points) on 16 vCPUs (AMD EPYC), summing to 2.0 min.", "Our DFT code, r²SCAN DFPT permittivity and Born charges with their ground state (12 atoms, 45 k-points): 99 s on 4 vCPUs (Intel Xeon Platinum 8375C).", "phono3py and FourPhonon, phonon Boltzmann transport with three-phonon scattering and randomly sampled four-phonon processes, after a fit of force constants to given forces (12 atoms, 686 three-phonon q-points): 19 min on 16 vCPUs (AMD EPYC).", "Together these used 7.0 vCPU-hours."]}}